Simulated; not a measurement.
{"title": "Electromigration: the electrons' wind on Si as it jumps into a vacancy of YSi", "method": "Plane-wave PAW DFT, at 570 eV with a Fermi–Dirac smearing of 0.1 eV and no spin–orbit coupling, in a cell of 128 sites at the cold lattice. r²SCAN relaxed this named jump's ends, from shaken starts, and its path, by a nudged elastic band of five images that also tried three routes to the side, and searched its start and top for lower electronic states. Other routes through the crystal weren't searched here. On a spline through that band, and with no further relaxation, 15 images (half of them by symmetry) gave self-consistent Hamiltonians on 3×3×3 k-points, which the program projected on s, p and d orbitals on 2×2×2. The highest energy is that of a parabola through the top three. The wind is from our own script, and not from that program. It sets each Hamiltonian into the infinite crystal, solves for the scattered waves at the Fermi level (broadened by 0.06 eV) to all orders, fills them as a current would with one relaxation time for all, in both spins, and sums their work on the atom and its yielding neighbours. Between images it interpolates the Hamiltonians by a cubic, and takes more points of that wherever the force peaks. PBEsol and RPBE take the same path, scaled to each one's own volume of the crystal, and start from the same spin state. This is a jump in the bulk, whereas atoms in a thin line mostly move along its boundaries and faces.", "our tests": "From cells of 64 sites to ones of 108 or 125, r²SCAN's K changed by 1 to 11% for the own atoms of Al, Cu and Mo, by 9 µΩ·cm (over half of a value near zero) for Rh's, and by 40% for Ni in NiAl. From about 100 sites to twice as many, it changed by 7% for that jump and by 4% for one of Al in CuAl2. Twice as many images changed it by 2% or less for Mn in Cu and Nb in Al3Nb, by 3 and 12 µΩ·cm (17% and nearly all, of values near zero) for Ir in IrAl and Rh in RhSi, and by 6 to 48% for Co in Cu, Rh, Ir, W and Co2Si, whose electronic state seems to switch on the way. A band of 11 images changed it by at most 5% in five crooked jumps, and twice the broadening raised Mo's by 11%. On unrelaxed jumps in PBEsol, a rough second route through the program's own linear response gave the force at the top within about 15% in Cu and Al and 35% in Mo. The single relaxation time is untested, and matters most where electrons and holes nearly cancel.", "lab check": "This method missed its lab check. Against 14 firmly measured effective charges times resistivities, nearly all in noble or simple metals, the main method had the wrong sign in 1 (sodium, whose cold cell distorted), and erred by a factor of 1.7 on average, with a wrong sign counted as tenfold. Against 14 less certain ones it had the wrong sign in 4, and the factor was 3.3. In transition metals its sign was wrong in 3 of 4. Most measurements include the direct force, and laboratories differ severalfold. We found none for Ru, Mo, Rh, Ir, W or a compound.", "host": {"formula": "YSi", "structure": "CrB type", "space group": "Cmcm (63)", "a, b and c in r²SCAN, Å": [4.283, 10.565, 3.842]}, "jump": {"sites": "from the Si site to another", "length, Å": 3.84, "in units of a, b and c": [0.0, 0.0, -1.0], "its path, in r²SCAN": "With its copies this jump leads only along chains."}, "result": {"about": "K is the current's work over the whole jump, divided by the jump's length, the charge e and the current density. It's negative where the atom is pushed along the electrons' flow, towards the anode, and K over the metal's resistivity is the wind's part of this jump's effective charge Z*. The field's direct force isn't in it. An element's measured Z* combines all the jumps that carry it through the crystal, and a solute's also has the flow of vacancies around it.", "the wind's coefficient K, in µΩ·cm, for a current along the jump": {"r²SCAN": -170, "PBEsol": -104, "RPBE": -132}, "K with the Fermi level 0.05 eV lower and higher, in r²SCAN": [-187, -155], "direction": "As calculated, with the current along the jump, the wind pushes it along the electrons' flow in each method, and their range is 49% of their mean. K's real sign may be the opposite, since this method often had the wrong sign against the few, uncertain measurements in transition metals. This record's doubts may reach the sign too.", "the size of its mean force at 10 MA/cm², in r²SCAN, eV/µm": 0.17, "the highest energy over the start, with no current, eV": {"r²SCAN": 3.21, "PBEsol": 3.35, "RPBE": 3.03}, "rates": {"about": "The common logarithm of (kT/h) exp(−E/kT), per second, for this jump once the vacancy is there, with the highest energy as E. The prefactor is assumed, so it may be a power of ten or two off. In our tests, larger cells changed such barriers by up to 7%, or by up to about 2.5 powers of ten at 105 °C.", "105 °C": {"r²SCAN": -29.9, "PBEsol": -31.8, "RPBE": -27.5}, "400 °C": {"r²SCAN": -10.9, "PBEsol": -11.9, "RPBE": -9.5}}}, "along the path, in r²SCAN": {"the atom's progress along the jump at each image, Å": [-0.03, 0.18, 0.4, 0.66, 0.96, 1.27, 1.59, 1.92, 2.25, 2.57, 2.89, 3.18, 3.44, 3.66, 3.87], "energy at each image, eV": [0.0, 0.22, 0.7, 1.35, 2.06, 2.68, 3.08, 3.22, 3.08, 2.68, 2.06, 1.35, 0.7, 0.22, 0.0], "K in each stretch between images, µΩ·cm": [-504, -392, -258, -162, -77, -35, 54, 54, -35, -77, -162, -258, -392, -506], "its nearest atoms in r²SCAN, Å": {"at the start": ["1 Si at 2.46", "1 Si at 2.49", "2 Y at 2.93", "2 Y at 2.94"], "at the top": ["1 Si at 2.28", "1 Y at 2.60", "1 Y at 2.73"]}, "the whole defect's resistivity, µΩ·cm per at.%": {"by our script, with Ziman's formula, along the jump": {"at the start": 16.4, "at the middle image": 29.3}, "at the start, as a mean over directions": {"by that formula": 76.2, "by the program's own solver, in r²SCAN": 63.6}}}, "doubts": ["Some of these results are doubtful; see the notes after them."], "series": ["The electrons' wind on the host atoms in conductors for wiring"], "structures, in r²SCAN": {"crystal": {"primitive vectors, Å": [[0.0, 0.0, -3.8424], [-4.2829, 0.0, 0.0], [-2.1414, 5.2823, 0.0]], "atoms, Å": ["Y -2.1414 3.7982 -2.8818", "Y -4.2829 1.4841 -0.9606", "Si -2.1414 0.797 -2.8818", "Si -4.2829 4.4853 -0.9606"], "supercell, in primitive vectors": [[4, 0, 0], [-2, -1, -2], [-2, 3, -2]]}, "the jump's two sites, Å": [[-2.1414, 0.797, -2.8818], [-2.1414, 0.797, -6.7243]], "the atom and its nearest at the start, from its first site": ["Si -0.001 -0.021 0.032", "Si 0 -1.576 -1.872", "Si 0 -1.594 1.957", "Y 2.104 0.685 -1.886", "Y -2.105 0.686 -1.887", "Y 2.141 0.69 1.92", "Y -2.143 0.689 1.92", "Y 0.001 2.994 -0.008", "Y -2.122 -2.287 0.01", "Y 2.124 -2.287 0.01", "Si 0 -0.013 3.843", "Si -4.273 0.003 -0.004", "Si 4.272 0.003 -0.003", "Si -2.143 3.693 1.923", "Si 2.144 3.693 1.923", "Si -2.137 3.695 -1.917", "Si 2.137 3.694 -1.917", "Y 0.001 2.996 3.843"], "the atom and its nearest at the top, from its first site": ["Si 0.294 0.297 -1.921", "Si -0.24 -1.924 -1.921", "Y 2.787 1.036 -1.921", "Y -2.4 0.713 -1.921", "Y 0.029 2.928 -0.072", "Y 0.029 2.928 -3.771", "Y 2.042 -2.129 -0.074", "Y 2.042 -2.129 -3.768", "Si 2.174 3.817 -1.921", "Y -2.202 -2.307 0.063", "Y -2.202 -2.307 -3.906", "Si -2.158 3.691 -1.921", "Si -0.03 -1.506 1.922", "Si -0.03 -1.506 -5.764", "Y 2.13 0.687 1.918", "Y 2.13 0.687 -5.76", "Si 4.318 -1.563 -1.921", "Si 4.369 -0.022 0.084", "Si 4.369 -0.022 -3.927", "Y -2.153 0.682 1.953", "Y -2.152 0.682 -5.796"]}, "notes_on_the_results": {"doubts": ["The search found moments, which the wind's runs have, but the path was relaxed without them."]}, "run_times": ["r²SCAN relaxation of the perfect crystal (4 atoms): 26 s on 8 vCPUs (AMD EPYC).", "r²SCAN relaxations and nudged elastic band in the DFT code (127 atoms): 16,261 s on 16 vCPUs (Intel Xeon).", "r²SCAN single points along a jump, with their models in local orbitals, in the DFT code (127 atoms): 14,408 s on 32 vCPUs (Intel Xeon).", "PBEsol stresses of the perfect crystal, for its volume, in the DFT code (4 atoms): 21 s on 8 vCPUs (AMD EPYC).", "PBEsol single points along a jump, with their models in local orbitals, in the DFT code (127 atoms): 3,561 s on 32 vCPUs (AMD EPYC).", "RPBE stresses of the perfect crystal, for its volume, in the DFT code (4 atoms): 39 s on 8 vCPUs (AMD EPYC).", "RPBE single points along a jump, with their models in local orbitals, in the DFT code (127 atoms): 11,853 s on 32 vCPUs (Intel Xeon).", "r²SCAN residual resistivity in the DFT code, in which at least one calculation stopped for want of memory: 1,018 s on 16 vCPUs (Intel Xeon 6975P-C).", "r²SCAN residual resistivity in the DFT code (127 atoms): 35 s on one H100."]}